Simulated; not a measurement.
{"series": "Cu(hfac)(cod)* (cod is 1,5-cyclooctadiene, C8H12) (hfac is hexafluoroacetylacetonate, C5HO2F6), on the clean faces of conductors", "what_changes": "the face", "about": "These values are gathered from the members' own records, and the series may have further members that aren't given here. A pair of members is compared in the methods that have both. The methods disagree on it if two put it in opposite orders, each by more than any stated margin, and it's otherwise too close to tell if one is within that margin. Signs are counted likewise. A percentage is null where the mean size is within the margin. Agreement between methods doesn't show that they're right.", "quantities": [{"quantity": "the energy of Cu(hfac)(cod)(g) → Cu(hfac)(cod)*, in eV", "methods_and_checks": ["Plane-wave PAW DFT. rev-vdW-DF2 made the structures and vibrations, from starts that learned potentials proposed, and r²SCAN+rVV10, optB88-vdW and RPBE are single points on those structures. optB88-vdW is close kin to rev-vdW-DF2, so their agreement shows little, and RPBE has no dispersion, so it binds large fragments too weakly. A star marks what is adsorbed. Each fragment is alone in its cell on a clean face, where a film that grows is crowded and rough. Energies are electronic, with no zero-point energy unless they say so. Against 9 binding energies of H, O and small molecules on Ru, Rh and Ir, derived from measurements, the mean absolute error was 0.33 eV (29% of the mean size) in rev-vdW-DF2, 0.49 (43%) in r²SCAN+rVV10, 0.33 (29%) in optB88-vdW and 0.29 (25%) in RPBE. In rev-vdW-DF2, all of them were too strong. RPBE's error is mostly that of NH₃ and two alkanes, which it binds too weakly or not at all. In rev-vdW-DF2, 7 differences between them of over 0.2 eV (0.61 on average) were 25% off, and 100% had the right sign. So rev-vdW-DF2 missed our pass mark (0.2 eV and 25%, with differences under 50% off and 85% right in sign). Trends between faces are barely tested. No measured case had a halogen, a precursor or a large ligand, or was on Mo or a compound. In all 26 whole reactions that were checked against tabulated enthalpies (of metal halides, carbonyls and RuO₄), all four methods put the way from the gaseous precursor to the film too far uphill, by a mean 1.6 to 1.9 eV a molecule (47% to 57% of the mean size). Their spread doesn't show this error, and how it's shared among the steps is unknown."], "members": [{"member": "Cu(111)", "note": "In DFT 3 of its 4 starts didn't stay whole, and the lowest of those became Cu(cod)* + hfac*, so this minimum may be a high and short-lived one, whose energy is no guide to how strongly the face binds it.", "rev-vdW-DF2": -1.03, "r²SCAN+rVV10": -1.44, "optB88-vdW": -1.35, "RPBE": 0.8}, {"member": "η₂-CuAl(001)", "note": "In DFT 2 of its 3 starts didn't stay whole, and the lowest of those became Cu(cod)* + hfac*, so this minimum may be a high and short-lived one, whose energy is no guide to how strongly the face binds it.", "rev-vdW-DF2": -3.26, "r²SCAN+rVV10": -3.56, "optB88-vdW": -3.63, "RPBE": -1.13}, {"member": "θ-CuAl₂(001)", "note": "In DFT 4 of its 5 starts didn't stay whole, and the lowest of those became Cu(cod)* + hfac*, so this minimum may be a high and short-lived one, whose energy is no guide to how strongly the face binds it.", "rev-vdW-DF2": -3.12, "r²SCAN+rVV10": -3.27, "optB88-vdW": -3.44, "RPBE": -0.78}, {"member": "θ-CuAl₂(101)", "rev-vdW-DF2": -2.55, "r²SCAN+rVV10": -2.86, "optB88-vdW": -2.86, "RPBE": -0.19}], "agreement": {"margin": 0.05, "all methods but RPBE": {"on_each_member's_sign": {"agree": 4, "disagree": 0}, "on_each_pair's_order": {"agree": 6, "disagree": 0}}, "all methods": {"on_each_member's_sign": {"agree": 3, "disagree": 1}, "on_each_pair's_order": {"agree": 6, "disagree": 0}}, "r²SCAN+rVV10 against rev-vdW-DF2": {"on_each_member's_sign": {"agree": 4, "disagree": 0}, "on_each_pair's_order": {"agree": 6, "disagree": 0}, "mean_difference": -0.293, "mean_absolute_difference_as_percent_of_the_mean_size": 11.7, "mean_absolute_difference_in_changes_between_members_as_percent_of_their_mean_size": 10.9}, "optB88-vdW against rev-vdW-DF2": {"on_each_member's_sign": {"agree": 4, "disagree": 0}, "on_each_pair's_order": {"agree": 6, "disagree": 0}, "mean_difference": -0.33, "mean_absolute_difference_as_percent_of_the_mean_size": 13.3, "mean_absolute_difference_in_changes_between_members_as_percent_of_their_mean_size": 2.5}, "RPBE against rev-vdW-DF2": {"on_each_member's_sign": {"agree": 3, "disagree": 1}, "on_each_pair's_order": {"agree": 6, "disagree": 0}, "mean_difference": 2.17, "mean_absolute_difference_as_percent_of_the_mean_size": 86.9, "mean_absolute_difference_in_changes_between_members_as_percent_of_their_mean_size": 24.8}}}]}